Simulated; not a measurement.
{"formula": "CaTiTeO6", "space_group": "P-31c", "property": "Seebeck coefficient against doping and temperature", "of": {"carriers": "holes"}, "method": {"name": "Boltzmann equation at a constant relaxation time, on HSE06's bands with spin–orbit coupling, as our own script fitted them to its levels and r²SCAN's", "program": "The DFT code and BoltzTraP2 26.3.1", "known_error": "In our only tests with gaps over 1 eV in r²SCAN, on three oxides and TiCoSb, whose gaps reach 2.2 eV, it fell short of all 14 measured coefficients, typically by a third. Our checks add no k-points between the lines that a note describes, so a value can occasionally be off by several times what they show, above all where many bands cross near an edge, as in a supercell."}, "notes": ["Each mass is that of one parabolic band with as many holes and the same conductivity or Seebeck coefficient.", "The values without an axis are for grains of all orientations side by side.", "While one sign of carrier conducts, the coefficient depends on how the relaxation time changes with energy, and not on its length. The second set of values has scattering in proportion to the density of states, which in doped crystals missed measurements by more, nearly always falling short, and sometimes had the wrong sign.", "Doping only moves the Fermi level in the static crystal's bands, which is crude at 10²¹ per cm³. Phonon drag and polarons are left out, and whether the crystal can be so doped or so heated isn't calculated.", "The remaining notes are on the crystal's structure and ground state.", "In a wide-gap oxide of Ti, V, Nb, Ta, Mo or W, the gap in r²SCAN is typically 0 to 15% below the measured edge of absorption, by our tests."], "caution": "Some of these results are doubtful; see the notes after them.", "structure": {"cell": {"a": 5.161, "c": 10.01}, "sites": [["Ca", "2b", 0, 0, 0], ["Ti", "2c", "1/3", "2/3", 0.25], ["Te", "2d", "2/3", "1/3", 0.25], ["O", "12i", 0.0062, 0.3759, 0.6434]], "relaxed_in": "r²SCAN", "starting_structure": "a calculated one from the Alexandria database"}, "values": {"net_doping_per_cm3": [1e+18, 1e+19, 1e+20, 1e+21], "seebeck_coefficient_microvolt_per_K": {"300 K": [816, 617, 419, 221], "600 K": [860, 661, 463, 263], "900 K": [883, 685, 486, 287]}, "seebeck_coefficient_with_scattering_by_density_of_states_microvolt_per_K": {"300 K": [805, 607, 409, 216], "600 K": [870, 672, 474, 276], "900 K": [897, 698, 500, 301]}, "seebeck_coefficient_by_axis_microvolt_per_K": {"a": {"300 K": [813, 614, 416, 216], "600 K": [853, 655, 456, 256], "900 K": [878, 679, 481, 281]}, "c": {"300 K": [822, 624, 425, 230], "600 K": [872, 674, 475, 276], "900 K": [null, null, null, null]}}, "conductivity_over_relaxation_time_1e18_per_ohm_m_s": {"300 K": [0.004, 0.04, 0.39, 3.8], "600 K": [0.003, 0.03, 0.3, 2.9], "900 K": [0.0025, 0.025, 0.25, 2.4]}, "conductivity_over_relaxation_time_by_axis_1e18_per_ohm_m_s": {"a": {"300 K": [0.0041, 0.041, 0.41, 3.9], "600 K": [0.003, 0.03, 0.3, 2.9], "900 K": [0.0024, 0.024, 0.24, 2.3]}, "c": {"300 K": [0.0037, 0.037, 0.37, 3.5], "600 K": [0.0031, 0.031, 0.3, 3.0], "900 K": [null, null, null, null]}}, "fermi_level_below_the_valence_band_top_eV": {"300 K": [-0.19, -0.13, -0.07, -0.01], "600 K": [-0.43, -0.31, -0.19, -0.07], "900 K": [-0.68, -0.5, -0.32, -0.14]}, "conductivity_mass_in_electron_masses": {"300 K": [7.1, 7.1, 7.2, 7.5], "600 K": [9.4, 9.4, 9.4, 9.7], "900 K": [11, 11, 11, 12]}, "seebeck_mass_in_electron_masses": {"300 K": [12, 12, 12, 11], "600 K": [8.5, 8.5, 8.5, 8.1], "900 K": [6.8, 6.8, 6.8, 6.6]}, "highest_power_factor_over_relaxation_time_1e10_W_per_m_K2_s": {"300 K": 18, "600 K": 20, "900 K": 20}, "doping_at_that_power_factor_per_cm3": {"300 K": 1e+21, "600 K": 1e+21, "900 K": 1e+21}, "seebeck_coefficient_at_that_power_factor_microvolt_per_K": {"300 K": 221, "600 K": 263, "900 K": 287}, "gap_of_these_bands_eV": 4.42}, "ground_state": {"method": "r²SCAN", "program": "dft", "energy_above_hull_meV_per_atom": 0, "magnetic_order": "none"}, "notes_on_the_results": {"notes": ["The holes are so heavy that they may hop rather than move in bands, which the calculation assumes.", "The bands are r²SCAN's, corrected by a fit to HSE06's own levels at 38 k-points. Near the edges the fit misses a point that is left out of it by about 4 meV, on average.", "The bands have a gap of 4.42 eV, against a gap of 3.18 eV in r²SCAN with spin–orbit coupling.", "Within 0.3 eV of their top, the valence bands have maxima at M (3 valleys), at L (3 valleys, 0.04 eV lower), at Γ (one valley, shared by 2 bands, 0.07 eV lower), at a point near k = (0.1, 0.08, 0.03) (one valley, 0.18 eV lower) and further off at other points. Here k is in the reciprocal axes of the conventional cell. Valleys with a barrier of under 15 meV between them count as one. Where two bands cross, the interpolation can make the crossing look like a valley.", "The sums count the calculated bands' states within 1.2 eV of the band edges, with BoltzTraP2's limit on the Fermi function's argument (fd._FD_XMAX) set to 60. For the second set, our script finds the mean squared velocity at each energy in bins of 0.005 meV, on up to eight randomly shifted k-meshes.", "BoltzTraP2 interpolated the bands from 205 k-points that symmetry leaves distinct, and misses further points near the edges by about 2 meV. The crystal's lattice planes lie up to 10.0 Å apart, so each k-point near a band edge was put on a line of 16 across the zone, at right angles to those planes. As a check, the sums were repeated with lines of half as many, and with a Fourier series that is smoother from one line to the next, each time with other random shifts. That changes the given tables of Seebeck coefficients and conductivities by 5% or less, with a coefficient's size taken as at least 86 μV/K and at most 500. Any that it changes by over 5%, or doesn't give, is null, as is an axis's coefficient wherever its conductivity is. So is any mass or power factor that rests on one, or itself changes by over 10%, or whose best doping isn't settled.", "The highest power factor is sought among the dopings of 10¹⁷ to 10²¹ per cm³ that give the coefficient the carriers' own sign, and leave the Fermi level within 0.5 eV of the gap. At 300, 600 and 900 K it is still rising at one of those limits."]}, "run_times": {"this_property": ["r²SCAN+SOC single point with band energies, 3 runs (18 atoms, 48 k-points): from 8 s (bands at 8 k-points) to 40 s (bands at 67 k-points) on 16 vCPUs, summing to 60 s.", "Gaussian-process model of a hybrid's correction to the bands, 3 runs: 1 to 2 s each on 4 vCPUs (Intel Xeon), summing to 4 s.", "HSE06+SOC single point with band energies, 4 runs (18 atoms, 32 k-points, light settings): from 66 s (bands at 6 k-points) to 2.6 min (bands at 9 k-points) on 32 vCPUs, summing to 7.1 min.", "r²SCAN+SOC single point with band energies, 2 runs (18 atoms, 48 k-points, bands at 78 k-points): 87 to 91 s each on 16 vCPUs (Intel Xeon).", "BoltzTraP2, band interpolation and Boltzmann transport, 3 runs (18 atoms, 22 bands): from 27 s (105 irreducible k-points) to 33 s (205 irreducible k-points) on 4 vCPUs (AMD EPYC), summing to 89 s.", "BoltzTraP2, band interpolation and search for valleys (18 atoms, 22 bands, 55 irreducible k-points): 2 s on 4 vCPUs (AMD EPYC).", "Together these used 5.0 vCPU-hours."]}}